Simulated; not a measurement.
{"formula": "WAlB", "space_group": "Cmcm", "property": "electron–phonon coupling and superconductivity", "method": {"name": "Harmonic phonons and their coupling to the electrons by linear response in r²SCAN, without spin–orbit coupling, and then the isotropic Eliashberg equations, with an assumed μ* of 0.13, the conventional value (arXiv:cond-mat/9604124), which we take at the phonons' root mean square energy", "program": "dft", "known_error": "In our tests on 39 superconductors it gave 0.3 to 5.5 times the measured transition temperature, and typically 1.3 times, on 20 its λ was typically 1.5 times the value inferred from experiment, and a few metals that hardly superconduct, or don't, got transitions of up to 12 K."}, "notes": ["The mesh of phonons stands for a supercell 12 Å wide. The electrons' smearing of 0.4 eV, with which the phonons were calculated, can hide a weak charge-density wave. For the sums over the Fermi surface, the phonons and their coupling were interpolated onto a much denser mesh.", "Spin–orbit coupling is left out, which may matter with W.", "A transition temperature of zero means that none was found down to 0.1 K."], "structure": {"cell": {"a": 3.203, "b": 13.916, "c": 3.105}, "sites": [["W", "4c", 0, 0.0902, 0.25], ["Al", "4c", 0, 0.3001, 0.25], ["B", "4c", 0, 0.4655, 0.25]], "relaxed_in": "r²SCAN", "starting_structure": "a calculated one from the Materials Project"}, "values": {"electron_phonon_coupling_lambda": 0.25, "lambda_by_the_element_that_moves": {"W": 0.15, "Al": 0.04, "B": 0.05}, "three_lowest_branches_share_of_lambda_percent": 37, "most_strongly_coupled_share_of_the_zone_that_gives_half_of_lambda_percent": 23, "superconducting_temperature_K": 0.0, "superconducting_temperature_at_other_mu_star_K": {"0.10": 0, "0.16": 0}, "superconducting_temperature_anisotropic_K": 0.0, "sommerfeld_coefficient_with_phonon_enhancement_mJ_per_K2_per_mol_of_formula_units": 1.6, "states_of_both_spins_at_fermi_level_per_eV_per_atom": 0.18, "plasma_energy_eV": 3.5, "root_mean_square_fermi_speed_1e6_m_per_s": 0.54, "coupling_weighted_logarithmic_mean_phonon_energy_meV": 25, "coupling_weighted_root_mean_square_phonon_energy_meV": 38, "lambda_times_mean_square_phonon_energy_meV2": 350, "phonon_energy_below_which_half_of_lambda_lies_meV": 21, "highest_phonon_energy_meV": 96}, "ground_state": {"method": "r²SCAN", "program": "dft", "energy_above_hull_meV_per_atom": 0, "magnetic_order": "none"}, "notes_on_the_results": {"notes": ["With an eighth of the points on the mesh for the Fermi surface, λ comes out 3% higher. The full mesh's density of states is within 3% of the converged one. The phonons' own mesh wasn't refined. At q = (0, 1, 0), q = (0, 1, 0.5), q = (0.5, 0.5, 0) and q = (0.5, 0.5, 0.5) in the reciprocal axes of the cell that is given, where a distortion would double the primitive cell, the phonons are merely interpolated, so an instability there could be missed."]}, "run_times": {"this_property": ["r²SCAN single point, 2 runs (6 atoms): 5 s (128 k-points) and 7 s (1,200 k-points) on 4 vCPUs.", "r²SCAN relaxation (6 atoms, 540 k-points, 4 steps): 5 s on 16 vCPUs (AMD EPYC).", "r²SCAN DFPT electron–phonon coupling with its ground state, Boltzmann resistivity and Eliashberg equations (6 atoms, 540 k-points, 20-point q-mesh, 10,240-point fine k- and q-mesh): 89 min on 60 vCPUs (Intel Xeon).", "Together these used 89 vCPU-hours."]}}